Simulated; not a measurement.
{"formula": "MgO", "crystal": "MgO", "space_group": "Fm-3m", "property": "how much a point defect lowers the lattice thermal conductivity", "of": {"defect": "Bi on Mg's site", "site": "4a (0, 0, 0)", "charge": 1, "unpaired_electrons": 0, "guest's_distance_from_that_site_in_r²SCAN_Å": 0.0, "masses_amu": {"Bi": 209.0, "Mg": 24.3}, "1e20_per_cm3_as_percent_of_the_atoms": 0.092}, "series": ["Defects on Mg's site in MgO, at a charge of +1, as scatterers of heat", "Bi on Mg's site in MgO, at each charge, as a scatterer of heat", "Bi on Mg's site in different crystals, at a charge of +1, as a scatterer of heat"], "method": {"programs": "VASP 6.6.1 for the forces, phono3py 4.13 for three-phonon scattering and the Boltzmann equation, FourPhonon 1.3 for four-phonon scattering, and our own scripts for the sum over the three lowest branches, isotope scattering (by Tamura's formula), relaxations, force constants and T-matrix", "steps": ["The defect's spin and starting structure were taken from a separate search of ours in VASP, among several structures. By that search's energies in r²SCAN, set against HSE06's band edges, this is its stable charge for Fermi levels from 1.69 to 6.01 eV above the valence-band top, in a gap of 6.54 eV.", "It was relaxed in r²SCAN in supercells of 64 and 216 sites, and from r²SCAN's structure in HSE06 and in PBEsol in 64, each at that method's own lattice constants, in a uniform background charge. Since one k-point can distort a defect in the small supercell, r²SCAN relaxed it there with 4 symmetric ones, and the force that one alone then leaves was taken out of the other two methods' relaxations. Its distances and stretching constants are given for the large supercell in r²SCAN, and for the small one in the other two.", "In each of those, force constants were calculated for the guest and its first neighbours, and for any far-moved or spin-bearing atoms and their neighbours, by moves of ±0.02 Å, with symmetry used for equivalent atoms. In r²SCAN's small supercell that was done for the nearest 19 atoms, out to about the second neighbours, and every method takes the outer ones' part from there. HSE06 and PBEsol take the change from the small supercell to the large one from r²SCAN. Further out, to about 8 Å, the change in the force constants comes from the defect's strain and the pure crystal's third-order constants.", "Each phonon's rate of scattering is the T-matrix's, which holds to all orders for one defect in an endless crystal (after Mingo and others, 2010). It's averaged over the defect's orientations, multiplied by the concentration, and added to the phonon's other rates. A rate that is given for a frequency is a weighted mean over the phonons within about 12% of it, each scaled to it as the fourth power (or within about 20% and as the square, for the pure crystal's). So near a sharp resonance it can be far from the rate at that very frequency. Mass and bonds interfere, so their separate parts don't add up to the whole. A resonance here is a frequency at which one scattering channel's phase shift rises through an odd multiple of π/2, where that channel scatters as strongly as it can. It may be sharp or very broad, and is counted only if the shift goes on by at least 0.1π before it falls back. The shifts are found with the crystal's spectrum smoothed over about 0.2% of its highest frequency, so a resonance that needs a sharper feature of that spectrum, such as a flat band's edge, isn't counted. In 200 tests on coarser grids of frequencies and wavevectors, 96% gave the same result within 3%. In the others the lowest resonance moved by up to 60%, or was found on only one grid.", "The pure crystal was relaxed in each method, at 0 K and with no thermal expansion. HSE06's was relaxed in r²SCAN with the hybrid's change in the forces and stress added, as found in a supercell of 64 atoms.", "Its harmonic force constants come from moving each atom by ±0.02 Å, in r²SCAN in a supercell of 216 atoms. HSE06's and PBEsol's are those, plus the method's own difference from r²SCAN in 64 atoms. Each supercell has one k-point, away from Γ, and a cutoff of 420 eV. The dipoles' long-range part has VASP's Born charges in PBEsol, and the electronic permittivity in r²SCAN from our DFT code. It's multiplied by 1.01 in HSE06 and 0.92 in PBEsol, as fitted to their distant force constants.", "Its third- and fourth-order constants were fitted to the forces in small, randomly shaken supercells, in r²SCAN and in PBEsol. HSE06 has no fit of its own. It takes r²SCAN's, with the third order multiplied by 0.98, the ratio of the two methods' cubic forces in one shaken supercell.", "The conductivity is the lattice's alone, with three-phonon, four-phonon and natural isotope scattering, and is a mean over directions unless one is named. Relaxation times were summed over a mesh of 29,791 wavevectors, except in the three lowest branches, which our own script summed over 6,000 distinct ones that crowd towards Γ. There the three- and four-phonon rates are interpolated, with the three-phonon ones near Γ calculated on meshes two and four times as fine. For longer waves than were calculated, both are taken to fall as the square of the frequency. What the full solution of the Boltzmann equation adds to the relaxation times' result was taken from a mesh of 9,261 wavevectors, and the tunnelling between branches was added."], "known_error": "This method missed our pass mark against measurements at 300 K. For 11 impurities that give few free carriers, r²SCAN's added thermal resistivity is typically off by a factor of 1.6, either way, where the mark was 1.5. The worst three are off by 2.5 to 3, and the conductivity itself typically by 22%. Of 21 pairs of their samples that differ clearly, 15 are in the right order. A twelfth impurity gave no result. No oxide is in that check. It's much worse for dopants that give free carriers. For five in Si, 3C-SiC and GaN, the measured added resistivity is typically four times r²SCAN's, and can be far more, probably because the carriers' own scattering is left out. So these values aren't those of a crystal with that many free carriers. The change in the force constants is cut off beyond the nearest atoms, in every method alike. Against r²SCAN's own forces for a frozen sound wave, on ten dopants, that put the bonds' part of the scattering off by about 10% in the middle of the acoustic band, and by a typical factor of 1.5 (2.7 at worst) at the lowest frequencies tested, either way. Against published calculations of 12 defects, r²SCAN's added resistivity is within 40% for nine. For three shallow dopants it's about two to four times smaller than theirs, which we haven't explained."}, "results": {"r²SCAN": {"mean_conductivity_at_300_K_without_free_carriers_W_per_m_K": {"pure": 50.4, "1e17 per cm³": 50.3, "1e18 per cm³": 49.7, "1e19 per cm³": 45.8, "1e20 per cm³": 30.3, "1e21 per cm³": 10.4}, "defects_per_cm3_that_lower_it_by": {"a tenth": 1.2e+19, "half": 1.7e+20}, "with_1e20_defects_per_cm3": {"fall_at_300_K_percent": 40, "added_thermal_resistivity_at_300_K_m_K_per_kW": 13, "conductivity_at_300_K_with_part_of_the_scattering_W_per_m_K": {"the change of mass alone": 38.9, "the change of the bonds alone": 36.5}, "other_conductivities_W_per_m_K": {"at 200 K": {"pure": 81.8, "with_defects": 39.0}, "at 400 K": {"pure": 36.0, "with_defects": 24.5}, "at 600 K": {"pure": 22.3, "with_defects": 17.2}, "with boundaries that limit free paths to 20 nm, at 300 K": {"pure": 19.7, "with_defects": 15.1}, "with boundaries that limit free paths to 100 nm, at 300 K": {"pure": 32.9, "with_defects": 21.7}, "with boundaries that limit free paths to 1000 nm, at 300 K": {"pure": 44.2, "with_defects": 26.5}}, "below_which_half_of_the_heat_is_carried_by_relaxation_times_at_300_K": {"frequency_THz": {"pure": 6.9}, "free_path_nm": {"pure": 33}}, "mean_scattering_rates_of_phonons_at_300_K_per_ns": {"2 THz": {"by_the_defects": 10, "by_their_mass_alone": 15, "by_their_bonds_alone": 0.22, "in_the_pure_crystal": 55}, "3 THz": {"by_the_defects": 350, "by_their_mass_alone": 700, "by_their_bonds_alone": 1.5, "in_the_pure_crystal": 140}, "4 THz": {"by_the_defects": 230, "by_their_mass_alone": 150, "by_their_bonds_alone": 6.6, "in_the_pure_crystal": 300}, "6 THz": {"by_the_defects": 90, "by_their_mass_alone": 44, "by_their_bonds_alone": 79, "in_the_pure_crystal": 330}, "8 THz": {"by_the_defects": 150, "by_their_mass_alone": 27, "by_their_bonds_alone": 160, "in_the_pure_crystal": 370}, "12 THz": {"by_the_defects": 220, "by_their_mass_alone": 22, "by_their_bonds_alone": 210, "in_the_pure_crystal": 540}}}, "lowest_resonance": {"frequency_THz": 3.3}, "the_guest's_neighbours": [{"to": "6 O", "distance_Å": 2.26, "stretching_constant_eV_per_Å2": 6.5}], "Mg's_neighbours_in_the_pure_crystal": [{"to": "6 O", "distance_Å": 2.1, "stretching_constant_eV_per_Å2": 1.4}], "principal_stiffnesses_against_moving_that_atom_alone_eV_per_Å2": {"Bi": [22.6, 22.6, 22.6], "Mg in the pure crystal": [12.3, 12.3, 12.3]}}, "HSE06": {"mean_conductivity_at_300_K_without_free_carriers_W_per_m_K": {"pure": 51.2, "1e17 per cm³": 51.2, "1e18 per cm³": 50.6, "1e19 per cm³": 46.4, "1e20 per cm³": 30.3, "1e21 per cm³": 10.3}, "defects_per_cm3_that_lower_it_by": {"a tenth": 1.1e+19, "half": 1.6e+20}, "with_1e20_defects_per_cm3": {"fall_at_300_K_percent": 41, "added_thermal_resistivity_at_300_K_m_K_per_kW": 13, "conductivity_at_300_K_with_part_of_the_scattering_W_per_m_K": {"the change of mass alone": 39.2, "the change of the bonds alone": 37.4}, "other_conductivities_W_per_m_K": {"at 200 K": {"pure": 83.3, "with_defects": 38.7}, "at 400 K": {"pure": 36.7, "with_defects": 24.6}, "at 600 K": {"pure": 22.6, "with_defects": 17.2}, "with boundaries that limit free paths to 20 nm, at 300 K": {"pure": 19.8, "with_defects": 15.0}, "with boundaries that limit free paths to 100 nm, at 300 K": {"pure": 33.2, "with_defects": 21.5}, "with boundaries that limit free paths to 1000 nm, at 300 K": {"pure": 44.8, "with_defects": 26.4}}, "below_which_half_of_the_heat_is_carried_by_relaxation_times_at_300_K": {"frequency_THz": {"pure": 6.8}, "free_path_nm": {"pure": 34}}, "mean_scattering_rates_of_phonons_at_300_K_per_ns": {"2 THz": {"by_the_defects": 10, "by_their_mass_alone": 16, "by_their_bonds_alone": 0.19, "in_the_pure_crystal": 53}, "3 THz": {"by_the_defects": 320, "by_their_mass_alone": 700, "by_their_bonds_alone": 1.4, "in_the_pure_crystal": 130}, "4 THz": {"by_the_defects": 240, "by_their_mass_alone": 140, "by_their_bonds_alone": 6.7, "in_the_pure_crystal": 290}, "6 THz": {"by_the_defects": 100, "by_their_mass_alone": 44, "by_their_bonds_alone": 81, "in_the_pure_crystal": 330}, "8 THz": {"by_the_defects": 160, "by_their_mass_alone": 26, "by_their_bonds_alone": 170, "in_the_pure_crystal": 370}, "12 THz": {"by_the_defects": 220, "by_their_mass_alone": 22, "by_their_bonds_alone": 220, "in_the_pure_crystal": 540}}}, "lowest_resonance": {"frequency_THz": 3.4}, "the_guest's_neighbours": [{"to": "6 O", "distance_Å": 2.24, "stretching_constant_eV_per_Å2": 6.4}], "Mg's_neighbours_in_the_pure_crystal": [{"to": "6 O", "distance_Å": 2.1, "stretching_constant_eV_per_Å2": 1.3}], "principal_stiffnesses_against_moving_that_atom_alone_eV_per_Å2": {"Bi": [22.6, 22.6, 22.6], "Mg in the pure crystal": [12.3, 12.3, 12.3]}}, "PBEsol": {"mean_conductivity_at_300_K_without_free_carriers_W_per_m_K": {"pure": 50.5, "1e17 per cm³": 50.5, "1e18 per cm³": 49.9, "1e19 per cm³": 45.9, "1e20 per cm³": 30.1, "1e21 per cm³": 10.1}, "defects_per_cm3_that_lower_it_by": {"a tenth": 1.1e+19, "half": 1.6e+20}, "with_1e20_defects_per_cm3": {"fall_at_300_K_percent": 40, "added_thermal_resistivity_at_300_K_m_K_per_kW": 13, "conductivity_at_300_K_with_part_of_the_scattering_W_per_m_K": {"the change of mass alone": 39.0, "the change of the bonds alone": 36.3}, "other_conductivities_W_per_m_K": {"at 200 K": {"pure": 81.1, "with_defects": 38.1}, "at 400 K": {"pure": 36.2, "with_defects": 24.4}, "at 600 K": {"pure": 22.3, "with_defects": 17.1}, "with boundaries that limit free paths to 20 nm, at 300 K": {"pure": 20.0, "with_defects": 15.2}, "with boundaries that limit free paths to 100 nm, at 300 K": {"pure": 33.5, "with_defects": 21.9}, "with boundaries that limit free paths to 1000 nm, at 300 K": {"pure": 44.8, "with_defects": 26.6}}, "below_which_half_of_the_heat_is_carried_by_relaxation_times_at_300_K": {"frequency_THz": {"pure": 6.9}, "free_path_nm": {"pure": 30}}, "mean_scattering_rates_of_phonons_at_300_K_per_ns": {"2 THz": {"by_the_defects": 12, "by_their_mass_alone": 18, "by_their_bonds_alone": 0.25, "in_the_pure_crystal": 55}, "3 THz": {"by_the_defects": 480, "by_their_mass_alone": 720, "by_their_bonds_alone": 1.7, "in_the_pure_crystal": 150}, "4 THz": {"by_the_defects": 180, "by_their_mass_alone": 130, "by_their_bonds_alone": 7.3, "in_the_pure_crystal": 290}, "6 THz": {"by_the_defects": 92, "by_their_mass_alone": 42, "by_their_bonds_alone": 92, "in_the_pure_crystal": 310}, "8 THz": {"by_the_defects": 150, "by_their_mass_alone": 25, "by_their_bonds_alone": 160, "in_the_pure_crystal": 350}, "12 THz": {"by_the_defects": 230, "by_their_mass_alone": 20, "by_their_bonds_alone": 230, "in_the_pure_crystal": 550}}}, "lowest_resonance": {"frequency_THz": 3.2}, "the_guest's_neighbours": [{"to": "6 O", "distance_Å": 2.25, "stretching_constant_eV_per_Å2": 6.6}], "Mg's_neighbours_in_the_pure_crystal": [{"to": "6 O", "distance_Å": 2.1, "stretching_constant_eV_per_Å2": 1.3}], "principal_stiffnesses_against_moving_that_atom_alone_eV_per_Å2": {"Bi": [21.8, 21.8, 21.8], "Mg in the pure crystal": [11.8, 11.8, 11.8]}}}, "agreement": "At 300 K, 1e20 of these defects per cm³ lower the mean conductivity by 40% in r²SCAN, 41% in HSE06 and 40% in PBEsol. So the methods agree closely on the added resistivity, whose largest value is 1.03 times the smallest. Beside that of the Mg that it replaces, the guest's mean stiffness is 83% higher in r²SCAN, 84% higher in HSE06 and 85% higher in PBEsol. In every method the changes of mass and of the bonds scatter about equally. The lowest resonance is at 3.3 THz in r²SCAN, 3.4 THz in HSE06 and 3.2 THz in PBEsol.", "structure": {"host": {"cell_in_Å": {"r²SCAN": {"a": 4.193}, "HSE06": {"a": 4.197}, "PBEsol": {"a": 4.208}}, "sites_in_r²SCAN": [["Mg", "4a", 0.0, 0.0, 0.0], ["O", "4b", 0.5, 0.5, 0.5]], "starting_structure": "a measured one from the Crystallography Open Database"}, "the_guest's_place_in_r²SCAN_as_fractions_of_the_cell": [0.0, 0.0, 0.0], "nearby_atoms_in_r²SCAN_in_Å_from_the_guest_with_x_along_a_and_y_in_the_plane_of_a_and_b": [["Bi", 0.0, 0.0, 0.0], ["O", 0.0, 0.0, 2.26], ["O", 0.0, 2.26, 0.0], ["O", -2.26, 0.0, 0.0], ["O", 2.26, 0.0, 0.0], ["O", 0.0, -2.26, 0.0], ["O", 0.0, 0.0, -2.26], ["Mg", 2.17, 2.17, 0.0], ["Mg", -2.17, -2.17, 0.0], ["Mg", -2.17, 0.0, -2.17], ["Mg", 0.0, 2.17, -2.17], ["Mg", 2.17, 0.0, 2.17], ["Mg", 0.0, -2.17, 2.17], ["Mg", 2.17, -2.17, 0.0], ["Mg", 0.0, -2.17, -2.17], ["Mg", 2.17, 0.0, -2.17], ["Mg", -2.17, 2.17, 0.0], ["Mg", -2.17, 0.0, 2.17], ["Mg", 0.0, 2.17, 2.17]]}, "notes": {"on all the methods": ["These values are for this defect alone, spread at random, with no clusters or precipitates. The higher concentrations may be far more than the crystal can dissolve.", "A charged defect comes with free carriers or with other defects that balance its charge, and their own scattering is left out, as is any heat that carriers conduct. For a shallow dopant, the free carriers can scatter more than the dopant does.", "The charge's pull on the ions is included only within the supercell. In 16 tests in r²SCAN, carrying it on to 11 Å by Coulomb's law typically raised the added resistivity by about 10% (from −4 to +21%), so it's probably a little low here, unless other charges screen that pull. The rates at the lowest frequencies typically rose by half, and at most nearly threefold, while some others fell. In 56 more tests it moved the lowest resonance by over 10% in about a tenth, and at most by a factor of two.", "Spin–orbit coupling is left out.", "In r²SCAN, the added resistivity at 1e20 per cm³ changes by 0.76% without the finest mesh of wavevectors, by relaxation times, and by 0.88% if the second neighbours' own force constants come from the strain alone.", "The pure crystal's own force constants and scattering rates were calculated once beforehand, in 138 core-hours, which the runs below leave out.", "VASP prints its BRMIX warning once in a charged cell's first, rough run, since that starts from neutral atoms' density. That one is harmless."]}, "run_times": ["r²SCAN relaxation in VASP, 2 runs (64 to 216 atoms): 377 to 1,006 s each on 32 vCPUs (AMD EPYC, Intel Xeon).", "r²SCAN relaxation in VASP (64 atoms): 82 s on 16 vCPUs (Intel Xeon).", "r²SCAN force constants in VASP (64 atoms): 513 s on 16 vCPUs (AMD EPYC).", "the change in the force constants, and the supercell's stability, 4 runs: 1 to 3 s each on 4 vCPUs (AMD EPYC, Intel Xeon).", "r²SCAN force constants in VASP (216 atoms): 2,239 s on 32 vCPUs (AMD EPYC).", "the T-matrix, and the Boltzmann equation in phono3py, 3 runs: 270 to 544 s each on 16 vCPUs (AMD EPYC).", "the scattering's phase shifts, for any resonances, 3 runs: 79 to 82 s each on 16 vCPUs (AMD EPYC).", "HSE06 relaxation in VASP (64 atoms): 296 s on 16 vCPUs (AMD EPYC).", "HSE06 force constants in VASP (64 atoms): 1,001 s on 16 vCPUs (AMD EPYC).", "PBEsol relaxation in VASP (64 atoms): 62 s on 16 vCPUs (AMD EPYC).", "PBEsol force constants in VASP (64 atoms): 181 s on 16 vCPUs (AMD EPYC)."]}